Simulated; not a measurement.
{"formula": "ZnSiAsP", "space_group": "I2_12_12_1", "property": "spin–orbit splittings at the band edges", "method": {"name": "r²SCAN with spin–orbit coupling", "program": "dft", "known_error": "In our tests on 11 semiconductors with no atom heavier than tellurium, r²SCAN's split-off energies were typically 5% under the measured ones (in Carrier and Wei, arXiv:cond-mat/0403409), while its gaps are usually too narrow, and its spin splittings have had only one test against measurement (Sakano et al., arXiv:1205.3005)."}, "notes": ["The bands, and so the gap, were made self-consistent with spin–orbit coupling, with no atom moved.", "Coordinates of k are in the reciprocal axes of the conventional cell.", "The remaining notes are on the crystal's structure and ground state.", "The gap in r²SCAN is typically 20 to 30% too narrow, by our tests."], "structure": {"cell": {"a": 5.471, "b": 5.51, "c": 10.693}, "sites": [["Zn", "4c", 0, 0.25, 0.1175], ["Si", "4c", 0, 0.25, 0.6213], ["As", "4a", 0.2601, 0, 0.25], ["P", "4b", 0.25, 0.5197, 0]], "relaxed_in": "r²SCAN", "starting_structure": "a calculated one from the Materials Project"}, "values": {"r²SCAN_gap_without_the_coupling_eV": 1.41, "r²SCAN_gap_with_the_coupling_eV": 1.37, "valence_top_at": "near k = (0, 0.01, 0)", "conduction_bottom_at": "near k = (0.1, 0, 1)", "valence_split_off_energy_eV": 0.18, "valence_spin_splitting_meV": 6, "valence_spin_splitting_coefficient_α_eV_Å": 0.25, "conduction_spin_splitting_meV": 2}, "ground_state": {"method": "r²SCAN", "program": "dft", "energy_above_hull_meV_per_atom": 8, "magnetic_order": "none"}, "notes_on_the_results": {"notes": ["Without the coupling, the valence edge at Γ has three levels within 121 meV. With it, the second pair of levels there lies 69 meV lower than the first, and the third 234 meV lower. That fits one threefold level which the crystal field has split, with a split-off energy of 182 meV, though the levels' orbitals weren't examined.", "Without the coupling, the conduction edge isn't a threefold level that lies clear of the other bands, so it gets no split-off energy.", "Spins at the valence edge: the band's two branches lie 6.1 meV apart. The edge lies 0.012 Å⁻¹ from Γ, where time reversal makes them meet, and 1.5 meV higher than the band there. Near Γ they part by 2αk, with a linear coefficient α of 0.25 eV Å along [0 1 0], 0.12 along [1 0 0], and next to nothing at right angles to both. The spins turn the opposite way to k as k goes round the point, in Dresselhaus's pattern. Their component along any one axis makes up at most 86% of their squared length, with each direction of k weighted by its splitting squared. But the spin–orbit field that splits the branches keeps less to one axis than the spins do, since they follow it more fully along some axes than along others. The field's share, which is the largest α² over the sum of α² along α's three principal axes, is 81%, and counts as the overall share.", "Spins at the conduction edge: the band's two branches lie 1.7 meV apart. The edge lies 0.120 Å⁻¹ from the zone-boundary point k = (0, 0, 1), where time reversal makes them meet, and 33 meV lower than the band there. That is more than the splitting, so the edge has been moved by something else, and no Rashba coefficient describes it. Close to that point the band's branches part by 2αk, with α of 0.05 eV Å across [1 0 0] and next to nothing along it, which doesn't count as the edge's."]}, "run_times": {"this_property": ["r²SCAN+SOC single point with band energies (8 atoms, 72 k-points, with a search for the band edges): 55 s on 16 vCPUs (AMD EPYC)."]}}